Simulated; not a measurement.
{"formula": "V6C5", "space_group": "C2/m", "property": "plasma frequency and Fermi velocity", "method": {"name": "r²SCAN", "program": "The DFT code and BoltzTraP2 26.3.1", "known_error": "In our tests on 28 metals, its plasma frequencies missed the measured ones by 13% in the median and were mostly too high, most of all in the magnets Fe and FeSn, at 1.7 and 2.6 times the measured."}, "notes": ["BoltzTraP2 interpolated the bands from 595 irreducible k-points. The sums over the Fermi surface are at 300 K, without spin–orbit coupling. The plasma frequency is Drude's, unscreened. All electrons are taken to have one mean free path λ, which isn't calculated. Correlations that make electrons heavier are left out."], "structure": {"cell": {"a": 5.09, "b": 8.78, "c": 5.067, "beta": 109.67}, "sites": [["V", "4i", 0.2311, 0, 0.7695], ["V", "8j", 0.2345, 0.1805, 0.2446], ["C", "2a", 0, 0, 0], ["C", "4g", 0, 0.336, 0], ["C", "4h", 0, 0.1662, 0.5]], "relaxed_in": "r²SCAN", "starting_structure": "a calculated one from the Alexandria database"}, "values": {"plasma_frequency_eV": 3.18, "rms_fermi_velocity_1e5_m_per_s": 2.54, "resistivity_times_mean_free_path_1e-16_ohm_m2": 13.5, "lowest_plasma_frequency_eV": 2.91, "highest_plasma_frequency_eV": 3.5, "resistivity_times_mean_free_path_along_best_axis_1e-16_ohm_m2": 11.1, "resistivity_times_mean_free_path_along_worst_axis_1e-16_ohm_m2": 15.6}, "ground_state": {"method": "r²SCAN", "program": "dft", "energy_above_hull_meV_per_atom": 0, "magnetic_order": "none"}, "notes_on_the_results": {"notes": ["The plasma frequency is 3.50 eV at 14° from a, 3.11 along b and 2.91 at 14° from the normal to the ab plane, with a root mean square of 3.18.", "The resistivity times λ is 11.1 × 10⁻¹⁶ Ω m² at 18° from a, 14.6 along b and 15.6 at 18° from the normal to the ab plane, with a harmonic mean of 13.5."]}, "run_times": {"this_property": ["r²SCAN single point with band energies, 3 runs (11 atoms, 8×8×8 k-mesh): from 9 s (bands at 320 k-points) to 15 s (bands at 595 k-points) on 16 vCPUs (AMD EPYC), summing to 34 s.", "BoltzTraP2, band interpolation and Boltzmann transport, 2 runs (11 atoms, 5 bands): 3 s (205 irreducible k-points) and 5 s (595 irreducible k-points) on 4 vCPUs (AMD EPYC).", "Together these used 9.6 vCPU-minutes."]}}